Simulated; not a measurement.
{"formula": "Mg(HSeO3)2", "space_group": "P2_1/c", "property": "large polarons", "method": {"name": "r²SCAN, by Fröhlich's model and Feynman's solution of it, from the band masses, the Born charges and the vibrations at Γ", "program": "dft", "known_error": "In our tests on six simple semiconductors and halides, the electrons' coupling lay within 20% of the value that follows from measurements in five (listed by Devreese, arXiv:cond-mat/0004497) and was half of it in CuCl (whose measured phonon we took from memory), and holes, edges of d or f bands and compounds of Pb, Bi or Po weren't tested."}, "notes": ["Spin–orbit coupling is left out. Where an edge is made of the levels of Se, other than s levels, it can change that carrier's mass severalfold, and the other values change with the mass.", "Masses are in electron masses, at the polar phonons' energy from each band edge, and α is the Fröhlich coupling. The model leaves out short-range forces, which can trap a carrier whatever its α.", "Here k is in the reciprocal vectors of the cell that is given.", "The remaining notes are on the crystal's structure and ground state.", "The gap in r²SCAN is typically 20 to 30% too narrow, by our tests."], "values": {"electron_frohlich_coupling": 3.5, "electron_polaron_binding_meV": 259, "electron_polaron_mass_m_e": 4.4, "hole_frohlich_coupling": 7.22, "hole_polaron_binding_meV": null, "hole_polaron_mass_m_e": null, "mean_longitudinal_polar_phonon_meV": 70}, "structure": {"cell": {"a": 5.575, "b": 5.26, "c": 10.551, "beta": 120.91}, "sites": [["Mg", "2a", 0, 0, 0], ["H", "4e", 0.2965, 0.0394, 0.5273], ["Se", "4e", 0.3226, 0.6825, 0.3349], ["O", "4e", 0.1747, 0.5751, 0.7203], ["O", "4e", 0.2572, 0.7474, 0.4714], ["O", "4e", 0.314, 0.2166, 0.5675]], "relaxed_in": "r²SCAN", "starting_structure": "a measured one from the Crystallography Open Database"}, "ground_state": {"method": "r²SCAN", "program": "dft", "energy_above_hull_meV_per_atom": 0, "magnetic_order": "none"}, "notes_on_the_results": {"notes": ["ε∞ is 2.92 and ε₀ is 5.85, and 1/ε∞ − 1/ε₀, as a mean over directions, is 0.171. The longitudinal polar modes that screen most lie between 41 and 116 meV.", "Electrons, at the zone-boundary point k = (0.5, 0, 0): the conductivity mass is 1.9, and α uses ⟨√m⟩² = 2.0. Summed over the polar modes, α is 3.50, and with a mean phonon of 70 meV the length √(ħ/2mω) is 5.3 Å. The polaron is bound by 259 meV, and its mass is 4.4. So heavy a carrier, with so short a length, may really be a small polaron, which this model doesn't describe. Another valley at Γ, 0.13 eV further from the gap, is left out.", "Holes, at the zone-boundary point k = (0.5, 0.5, 0): the conductivity mass is 6.9, and α uses ⟨√m⟩² = 8.4, over 2 bands. Summed over the polar modes, α is 7.22, and with a mean phonon of 71 meV the length √(ħ/2mω) is 2.5 Å. The polaron is bound by 596 meV, and its mass is 350. With the band's anisotropy, the coupling is taken to add to the polaron's mass as α = 8.69 would in a round band. The bands' mixing, which is left out, would make the polaron heavier. By direction and band, the masses run from about 3.1 to 31 or more, so one mass stands for them only roughly. The polaron's binding and mass count as no value, since so strongly coupled a carrier may well trap itself and hop, which a large polaron's model doesn't describe."]}, "run_times": {"this_property": ["r²SCAN DFPT Γ-point phonons, permittivity and Born charges with their ground state (22 atoms, 36 k-points, further k-points of its own for the field's response): 35 s on 16 vCPUs (AMD EPYC).", "r²SCAN single point with band energies, 2 runs (22 atoms, 36 k-points, bands at 105 k-points): 9 to 12 s each on 16 vCPUs (AMD EPYC).", "r²SCAN single point with band energies, 3 runs (22 atoms, 36 k-points, bands at 5 k-points): 11 to 14 s each on 4 vCPUs (AMD EPYC), summing to 37 s.", "Together these used 17 vCPU-minutes."]}}